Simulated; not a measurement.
{"formula": "Hf2NbZn", "space_group": "P4/mmm", "property": "plasma frequency and Fermi velocity", "method": {"name": "r²SCAN", "program": "The DFT code and BoltzTraP2 26.3.1", "known_error": "In our tests on 28 metals, its plasma frequencies missed the measured ones by 13% in the median and were mostly too high, most of all in the magnets Fe and FeSn, at 1.7 and 2.6 times the measured."}, "notes": ["BoltzTraP2 interpolated the bands from 605 irreducible k-points. The sums over the Fermi surface are at 300 K, without spin–orbit coupling. The plasma frequency is Drude's, unscreened. All electrons are taken to have one mean free path λ, which isn't calculated. Correlations that make electrons heavier are left out."], "values": {"plasma_frequency_eV": 5.09, "rms_fermi_velocity_1e5_m_per_s": 4.24, "resistivity_times_mean_free_path_1e-16_ohm_m2": 8.6, "lowest_plasma_frequency_eV": 3.63, "highest_plasma_frequency_eV": 5.69, "resistivity_times_mean_free_path_along_best_axis_1e-16_ohm_m2": 6.96, "resistivity_times_mean_free_path_along_worst_axis_1e-16_ohm_m2": 16.3}, "structure": {"cell": {"a": 3.403, "c": 6.548}, "sites": [["Hf", "2g", 0, 0, 0.2505], ["Nb", "1c", 0.5, 0.5, 0], ["Zn", "1d", 0.5, 0.5, 0.5]], "relaxed_in": "r²SCAN", "starting_structure": "a calculated one from the Alexandria database"}, "ground_state": {"method": "r²SCAN", "program": "dft", "energy_above_hull_meV_per_atom": 70, "magnetic_order": "none"}, "notes_on_the_results": {"notes": ["The plasma frequency is 5.69 eV in the ab plane and 3.63 along c, with a root mean square of 5.09. On their own k-mesh, these sums have 1.05 states per eV and atom at the Fermi level.", "The resistivity times λ is 6.96 × 10⁻¹⁶ Ω m² in the ab plane and 16.3 along c, with a harmonic mean of 8.60."]}, "run_times": {"this_property": ["r²SCAN single point with band energies, 5 runs (4 atoms, 576 k-points): from 7 s (bands at 105 k-points) to 12 s (bands at 320 k-points) on 4 vCPUs (AMD EPYC), summing to 46 s.", "BoltzTraP2, band interpolation and Boltzmann transport, 3 runs (4 atoms, 5 bands): from 4 s (105 irreducible k-points) to 7 s (605 irreducible k-points) on 4 vCPUs (AMD EPYC), summing to 16 s.", "Together these used 4.1 vCPU-minutes."]}}